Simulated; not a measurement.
{"formula": "Ti2N", "space_group": "P-3m1", "property": "electric field gradients and quadrupole couplings", "method": {"name": "r²SCAN", "program": "dft", "known_error": "In our tests on 74 crystals, none a known magnet or with a U, 83 quadrupole couplings lay typically 10% from the measured ones, but small ones can be far off, and in four salts with nearly degenerate d orbitals Fe's Mössbauer splittings were mostly 1.6 to 3 times too large."}, "notes": ["The gradients are for atoms at rest. Vzz is the tensor's principal value of largest size. A coupling is the size of eQVzz/h, for the isotope's tabulated quadrupole moment Q (Stone, IAEA, INDC(NDS)-0833, 2021).", "The gradients are those of the magnetic state, whose order, uneven filling of the orbitals or slight distortion can give a site a gradient or an asymmetry that the structure's symmetry forbids. Where it makes a site's atoms differ, the largest is given. An NQR line leaves out the hyperfine field of that order, which would split it."], "caution": "Some of these results are doubtful; see the notes after them.", "structure": {"cell": {"a": 2.989, "c": 4.78}, "sites": [["Ti", "2d", "1/3", "2/3", 0.2461], ["N", "1a", 0, 0, 0]], "relaxed_in": "r²SCAN", "starting_structure": "a calculated one from the Alexandria database"}, "values": {"sites": {"Ti": {"Vzz_1e21_V_per_m2": -0.7, "asymmetry": 0.0, "isotope": "49Ti", "quadrupole_coupling_size_MHz": 4.17, "highest_NQR_line_MHz": 0.894}, "N": {"Vzz_1e21_V_per_m2": 0.02}}}, "ground_state": {"method": "r²SCAN", "program": "dft", "energy_above_hull_meV_per_atom": 31, "magnetic_order": "ferromagnetic", "kind_of_order_is_decided_in_this_method": false}, "notes_on_the_results": {"notes": ["By Löwdin's projections, N's p orbital along the axis of Vzz holds 1.42 electrons, and the two across it 1.42 each on average. These counts move charge from anions to cations, so they compare only between sites with like neighbours, and to about 0.03 electron. In our tests an imbalance of under 0.2 electron followed the gradient poorly.", "At Ti, a coarser mesh of k-points may change the gradient by up to a quarter, or by 0.04 × 10²¹ V/m² where it is small.", "At N the asymmetry comes out as 0.00, with Vzz along c, and 14N's coupling and highest NQR line as 0.01 and 0.008 MHz. Only Vzz is given as a value, and it shows only that the gradient is near zero, since in a metal so small a one may be mostly the k-mesh's noise.", "The remaining notes are on the crystal's structure and ground state.", "The crystal lies 31 meV per atom above another structure of this formula, a measured one (COD 1100031) in space group P4_2/mnm.", "The magnetic order is undecided, since the lowest states are too close to rank with confidence. DFT often gives a metal weak moments that the real one lacks, so this one's may not be real."]}, "run_times": {"this_property": ["r²SCAN single point with electric field gradients, 2 runs (3 atoms, spin-polarised): 20 s (12,393 k-points) and 52 s (28,800 k-points) on 16 vCPUs (AMD EPYC).", "r²SCAN single point (3 atoms, 6,776 k-points, spin-polarised): 45 s on 4 vCPUs (AMD EPYC).", "Together these used 22 vCPU-minutes."]}}